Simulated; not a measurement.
{"formula": "RhGe", "space_group": "Pnma", "property": "relaxed structure and ground state", "method": {"name": "HSEsol", "program": "dft", "in_general": "The crystal is relaxed with density functional theory in a plane-wave PAW code, using HSEsol, a hybrid of PBEsol with a quarter of exact exchange at short range, with spin. DFT starts from a learned potential's guess (PET-MAD or PET-OMat) where that lies near the starting structure, and from the starting structure too where the guess goes far. A few collinear magnetic orders are tried wherever a moment survives, and the relaxation keeps the starting symmetry unless such an order lowers it. All this is at 0 K, for perfectly ordered crystals, without zero-point energy, spin–orbit coupling, a Hubbard U or long-range dispersion forces. Here r²SCAN relaxes each crystal first and searches its magnetic orders. HSEsol then relaxes it again on a coarser k-mesh, and its energy is corrected to the usual mesh by the change that r²SCAN shows between the two. In HSE06, where we tested it, that leaves an error of about 2 meV per atom in an insulator, and up to 20 in a metal. Where both functionals give a crystal no moments and a gap of over 0.15 eV, and r²SCAN shows that the coarser mesh displaces its structure, that is corrected in the same way.", "caveats": ["HSEsol keeps HSE06's screening length, which HSE06's authors chose partly by its agreement with 13 solids' measured band gaps."]}, "notes": ["HSEsol began from r²SCAN's result, and ran on a coarser k-mesh. Its energy is corrected to the usual mesh by the change that r²SCAN shows between the two, which in a metal leaves it uncertain by 5 to 20 meV per atom."], "values": {"volume_Å3_per_atom": 14.47, "density_g_per_cm3": 10.07, "formation_energy_eV_per_atom": -0.771, "band_gap_eV": 0.0, "magnetic_order": "none"}, "structure": {"cell": {"a": 5.628, "b": 3.206, "c": 6.418}, "sites": [["Rh", "4c", 0.0037, 0.25, 0.2032], ["Ge", "4c", 0.1917, 0.25, 0.5615]], "relaxed_in": "HSEsol", "starting_structure": "a measured one from the Crystallography Open Database", "before_relaxation": {"space_group": "Pnma", "cell": {"a": 5.7, "b": 3.25, "c": 6.48}, "sites": [["Rh", "4c", 0.007, 0.25, 0.202], ["Ge", "4c", 0.191, 0.25, 0.564]]}}, "measured": ["Measured at an unlisted temperature: a = 5.700 Å, b = 3.250 Å and c = 6.480 Å (Wyckoff, Crystal Structures, volume 1, 1963; COD 9008941). The relaxed volume is 3.5% smaller. In the measured cell, the relaxed fractional coordinates put every atom within 0.02 Å of its measured place."], "notes_on_the_results": {"notes": ["Relaxed RhGe: space group Pnma, 8 atoms in the primitive cell, 14.47 Å³ per atom, 10.07 g/cm³", "Neighbours: Rh has 6 Ge at 2.44 to 2.53 Å and 4 Rh (2 at 2.88 and 2 at 3.06 Å). Ge has 6 Rh at 2.44 to 2.53 Å and 2 Ge at 2.80 Å.", "Formation energy: −0.771 eV per atom, from fcc Rh (space group Fm-3m) and Ge (space group Fd-3m).", "Magnetism: no moments. No lower state with moments came from a search in r²SCAN, or from a start with high spins in HSEsol.", "r²SCAN had relaxed the crystal to 15.11 Å³ per atom.", "Band gap (HSEsol): none, so it is a metal."]}, "run_times": {"this_calculation": ["r²SCAN single point, 7 runs (8 atoms): from 7 s to 21 s (both of those: 756 k-points) on 4 vCPUs, summing to 74 s.", "r²SCAN relaxation (8 atoms, 320 k-points, 6 steps): 14 s on 4 vCPUs (Intel Xeon 6975P-C).", "HSEsol single point, 3 runs (8 atoms, 108 k-points): from 49 s to 1.7 min (spin-polarised) on 16 vCPUs, summing to 3.5 min.", "HSEsol relaxation (8 atoms, 108 k-points, 6 steps): 3.0 min on 16 vCPUs (AMD EPYC).", "Together these used 1.8 vCPU-hours."]}}